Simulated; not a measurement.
{"property": "how strain changes a point defect's energies", "host": "zinc-blende CdTe", "formula": "CdTe", "defect": "Pb on a site of Cd", "symbol": "Pb_Cd", "method": "Plane-wave PAW DFT, in a supercell of 256 sites with one k-point away from Γ, Gaussian smearing of 0.01 eV and no symmetry, at 0 K and without vibrations, dispersion or spin–orbit coupling. Each charge starts from its own lowest site, structure and spin, which a search of many sites, rebonded shapes and random moves had found in r²SCAN and HSE06, without strain. HSE06 relaxed the atoms to 0.005 eV/Å without strain, and to 0.01 at each strain of the series. DD-r²SCAN and r²SCAN each moved the atoms again, without strain. Each method has its own lattice and elastic constants, and its cutoff's middle is 390 eV in HSE06, 450 eV in DD-r²SCAN and 450 eV in r²SCAN. DD-r²SCAN is a dielectric-dependent global hybrid on r²SCAN, whose 13.3% of exact exchange is the inverse of r²SCAN's optical permittivity. Each relaxed cell was searched for lower electronic states, with an open shell's net spin held. A strained one starts from the unstrained structure and magnetic order, so another form may come lower under strain. Dipoles come from the stress less the perfect supercell's, averaged over the defect's own symmetry. Charged formation energies have Kumagai and Oba's correction, with r²SCAN's static permittivity and its slope in the strain. Their dipoles take the band edge's own slope, in place of the program's estimated offset.", "known_error": "Against measurements, and as a share of their mean size, HSE06 missed the volumes of 12 dopants in Si, Ge, GaAs and diamond by 20% on average, the pressure shifts of 16 levels in Si, Ge, GaAs and InP by 19%, and the traceless dipoles of 6 defects in Si and diamond by 26%, with every clear sign right. Most of those levels' shifts are largely the band's own. No other host was checked, and so no oxide or nitride.", "definitions": "Strain and stress are positive in tension. The conventional cell's a lies along x and its b in the plane of x and y, and tensors are listed as xx, yy, zz, yz, xz and xy. The elastic dipole is minus the formation energy's slope in the strain, with the atoms' chemical potentials fixed. The relaxation volume is that energy's slope in the pressure, where 1 Å³ is 6.24 meV/GPa. It's the crystal's change of volume at a fixed number of sites. An atom's listed neighbours are only its nearest, and may leave out bonds that are over about a tenth longer. A charged defect's values depend on where its electrons go, and have the Fermi level tied to the valence band's top unless they name the conduction band. Where a strain splits either edge, dipoles and slopes take its mean, while the series takes the highest valence state and the lowest conduction one. Under biaxial strain the crystal is a film on the named plane with a free face, and under uniaxial stress a bar along the named direction with free sides, both by linear elasticity.", "notes": [], "host_crystal": {"space_group": "F-43m", "a_b_c_Å": {"HSE06": [6.564, 6.564, 6.564], "DD-r²SCAN": [6.542, 6.542, 6.542], "r²SCAN": [6.557, 6.557, 6.557]}, "volume_per_atom_Å3": {"HSE06": 35.35, "DD-r²SCAN": 34.99, "r²SCAN": 35.25}, "bulk_modulus_GPa": {"HSE06": 40, "DD-r²SCAN": 42, "r²SCAN": 40}, "elastic_constants_in_HSE06_GPa": {"C11": 52, "C12": 33, "C44": 20}, "band_gap_eV": {"HSE06": 1.5, "DD-r²SCAN": 1.83, "r²SCAN": 1.17}, "gap_under_pressure_meV_per_GPa": {"HSE06": 86.0, "DD-r²SCAN": 83.7, "r²SCAN": 79.7}, "dipole_to_add_per_unit_charge_for_the_conduction_band_in_HSE06_eV": [3.4, 3.4, 3.4, 0.0, 0.0, 0.0]}, "states": [{"charge": 2, "net_spin_μB": 0, "structure_in_HSE06": {"point_group_within_0.04_Å": "-43m", "in_words": "One Pb has 4 Te at 2.89 Å, and lies on a site of Cd, which in the perfect crystal has 4 neighbours at a mean 2.84 Å.", "nearest_atoms_Å": ["Pb 0.00 0.00 0.00", "Te -1.67 -1.67 -1.67", "Te 1.67 1.67 -1.67", "Te 1.67 -1.67 1.67", "Te -1.67 1.67 1.67"]}, "Bader_charges_and_volumes_in_HSE06": "Pb +0.68 e and 31.2 Å³; the perfect host's Cd +0.63 e and 24.9 Å³; the perfect host's Te -0.63 e and 45.7 Å³", "elastic_dipole_eV": {"HSE06": [5.6, 5.6, 5.6, 0.0, 0.0, 0.0], "DD-r²SCAN": [5.8, 5.8, 5.8, 0.0, 0.0, 0.0], "r²SCAN": [5.8, 5.8, 5.8, 0.0, 0.0, 0.0]}, "relaxation_volume_Å3": {"HSE06": 22.7, "DD-r²SCAN": 22.2, "r²SCAN": 23.1}, "relaxation_volume_with_the_Fermi_level_at_the_conduction_band_Å3": {"HSE06": 50.2, "DD-r²SCAN": 49.0, "r²SCAN": 48.7}, "slopes_of_the_formation_energy": {"meV_per_%_of_biaxial_strain": {"(0 0 1)": {"HSE06": -39, "DD-r²SCAN": -38, "r²SCAN": -38}}, "meV_per_%_of_strain_under_uniaxial_stress": {"[1 1 0]": {"HSE06": -19, "DD-r²SCAN": -19, "r²SCAN": -19}}}}, {"charge": 1, "net_spin_μB": 1, "structure_in_HSE06": {"point_group_within_0.04_Å": "-43m", "in_words": "One Pb has 4 Te at 3.01 Å, and lies on a site of Cd, which in the perfect crystal has 4 neighbours at a mean 2.84 Å. The largest moments, in μB, are 0.18 on Te, 0.18 on Te, 0.18 on Te and 0.18 on Te.", "nearest_atoms_Å": ["Pb 0.00 0.00 0.00", "Te -1.74 -1.74 -1.74", "Te 1.74 1.74 -1.74", "Te 1.74 -1.74 1.74", "Te -1.74 1.74 1.73"]}, "Bader_charges_and_volumes_in_HSE06": "Pb +0.72 e and 32.9 Å³", "elastic_dipole_eV": {"HSE06": [5.2, 5.2, 5.2, 0.0, 0.0, 0.0], "DD-r²SCAN": [5.5, 5.5, 5.5, 0.0, 0.0, 0.0], "r²SCAN": [5.5, 5.5, 5.5, 0.0, 0.0, 0.0]}, "relaxation_volume_Å3": {"HSE06": 21.2, "DD-r²SCAN": 21.1, "r²SCAN": 21.7}, "relaxation_volume_with_the_Fermi_level_at_the_conduction_band_Å3": {"HSE06": 35.0, "DD-r²SCAN": 34.5, "r²SCAN": 34.4}, "slopes_of_the_formation_energy": {"meV_per_%_of_biaxial_strain": {"(0 0 1)": {"HSE06": -37, "DD-r²SCAN": -36, "r²SCAN": -36}}, "meV_per_%_of_strain_under_uniaxial_stress": {"[1 1 0]": {"HSE06": -18, "DD-r²SCAN": -18, "r²SCAN": -18}}}}, {"charge": 0, "net_spin_μB": 0, "structure_in_HSE06": {"point_group_within_0.04_Å": "-43m", "in_words": "One Pb has 4 Te at 3.10 Å, and lies on a site of Cd, which in the perfect crystal has 4 neighbours at a mean 2.84 Å.", "nearest_atoms_Å": ["Pb 0.00 0.00 0.00", "Te -1.79 -1.79 -1.79", "Te 1.79 1.79 -1.79", "Te 1.79 -1.79 1.78", "Te -1.79 1.79 1.79"]}, "Bader_charges_and_volumes_in_HSE06": "Pb +0.77 e and 33.9 Å³", "elastic_dipole_eV": {"HSE06": [5.7, 5.7, 5.7, 0.0, 0.0, 0.0], "DD-r²SCAN": [5.9, 5.9, 5.9, 0.0, 0.0, 0.0], "r²SCAN": [5.7, 5.7, 5.7, 0.0, 0.0, 0.0]}, "relaxation_volume_Å3": {"HSE06": 23.0, "DD-r²SCAN": 22.8, "r²SCAN": 22.8}, "slopes_of_the_formation_energy": {"meV_per_%_of_biaxial_strain": {"(0 0 1)": {"HSE06": -40, "DD-r²SCAN": -39, "r²SCAN": -38}}, "meV_per_%_of_strain_under_uniaxial_stress": {"[1 1 0]": {"HSE06": -20, "DD-r²SCAN": -20, "r²SCAN": -19}}}}], "levels": [{"transition": "(+2/+1)", "notes": ["In r²SCAN it lies outside the gap."], "above_the_valence_band_eV": {"HSE06": 0.06, "DD-r²SCAN": 0.1, "r²SCAN": -0.2}, "growth_of_its_distance_from_the_valence_band_meV_per_GPa": {"HSE06": -9, "DD-r²SCAN": -7, "r²SCAN": -9}, "growth_of_its_distance_from_the_conduction_band_meV_per_GPa": {"HSE06": 95, "DD-r²SCAN": 91, "r²SCAN": 89}}, {"transition": "(+1/0)", "above_the_valence_band_eV": {"HSE06": 0.45, "DD-r²SCAN": 0.56, "r²SCAN": 0.25}, "growth_of_its_distance_from_the_valence_band_meV_per_GPa": {"HSE06": 11, "DD-r²SCAN": 11, "r²SCAN": 7}, "growth_of_its_distance_from_the_conduction_band_meV_per_GPa": {"HSE06": 75, "DD-r²SCAN": 73, "r²SCAN": 73}}], "agreement_of_the_methods": "Each of the defect's volumes and slopes has 3 methods. Of the 15 that aren't close to zero, they agree on every sign, and their range is a median 3% of the largest size. They agree on the order of the charges' volumes.", "series_in_HSE06": {"hydrostatic_pressure": {"volume_change_%": [-1.5, 0.0, 1.5], "pressure_GPa": [0.61, 0.0, -0.57], "band_gap_eV": [1.552, 1.501, 1.45], "charge_+2": {"change_in_formation_energy_meV": [85, 0, -83], "the_same_at_the_conduction_band_meV": [188, 0, -184], "mean_distance_from_Pb_to_its_4_nearest_Te_Å": [2.879, 2.889, 2.899]}, "charge_+1": {"change_in_formation_energy_meV": [80, 0, -77], "the_same_at_the_conduction_band_meV": [131, 0, -127], "mean_distance_from_Pb_to_its_4_nearest_Te_Å": [2.991, 3.006, 3.021]}, "charge_0": {"change_in_formation_energy_meV": [87, 0, -84], "mean_distance_from_Pb_to_its_4_nearest_Te_Å": [3.084, 3.1, 3.115]}, "(+2/+1)_above_the_valence_band_eV": [0.05, 0.056, 0.062], "(+1/0)_above_the_valence_band_eV": [0.456, 0.449, 0.442]}, "biaxial_strain_on_(0 0 1)": {"strain_%": [-2.0, -1.0, 0.0, 1.0, 2.0], "stress_GPa": [-0.88, -0.43, 0.0, 0.41, 0.79], "volume_change_per_unit_strain": 0.7, "band_gap_eV": [1.487, 1.497, 1.501, 1.427, 1.356], "rise_of_the_valence_top_beyond_its_mean_slope_meV": [56, 27, 0, 48, 92], "what_spin–orbit_coupling_would_add_to_that_rise_meV": [2, 1, 0, -23, -43], "charge_+2": {"change_in_formation_energy_meV": [186, 92, 0, 56, 101], "the_same_at_the_conduction_band_meV": [159, 85, 0, -91, -188], "mean_distance_from_Pb_to_its_4_nearest_Te_Å": [2.88, 2.885, 2.889, 2.894, 2.899]}, "charge_+1": {"change_in_formation_energy_meV": [126, 62, 0, 11, 15], "the_same_at_the_conduction_band_meV": [112, 59, 0, -63, -130], "mean_distance_from_Pb_to_its_4_nearest_Te_Å": [2.994, 3.0, 3.006, 3.012, 3.018]}, "charge_0": {"change_in_formation_energy_meV": [73, 38, 0, -41, -86], "mean_distance_from_Pb_to_its_4_nearest_Te_Å": [3.087, 3.092, 3.1, 3.107, 3.112]}, "(+2/+1)_above_the_valence_band_eV": [-0.005, 0.027, 0.056, 0.01, -0.031], "notes": ["At -2% and +2%, (+2/+1) lies in the valence band, so the charge +2 isn't stable in the gap there, though the supercell holds it."], "(+1/0)_above_the_valence_band_eV": [0.397, 0.425, 0.449, 0.397, 0.349]}, "uniaxial_stress_along_[1 1 0]": {"strain_%": [-1.0, 0.0, 1.0], "stress_GPa": [-0.42, 0.0, 0.41], "volume_change_per_unit_strain": 0.35, "band_gap_eV": [1.472, 1.501, 1.464], "rise_of_the_valence_top_beyond_its_mean_slope_meV": [40, 0, 24], "what_spin–orbit_coupling_would_add_to_that_rise_meV": [-18, 0, -5], "charge_+2": {"change_in_formation_energy_meV": [98, 0, 28], "the_same_at_the_conduction_band_meV": [41, 0, -46], "mean_distance_from_Pb_to_its_4_nearest_Te_Å": [2.887, 2.889, 2.891]}, "charge_+1": {"change_in_formation_energy_meV": [57, 0, 4], "the_same_at_the_conduction_band_meV": [28, 0, -32], "mean_distance_from_Pb_to_its_4_nearest_Te_Å": [3.003, 3.006, 3.009]}, "charge_0": {"change_in_formation_energy_meV": [17, 0, -22], "mean_distance_from_Pb_to_its_4_nearest_Te_Å": [3.096, 3.1, 3.103]}, "(+2/+1)_above_the_valence_band_eV": [0.014, 0.056, 0.033], "(+1/0)_above_the_valence_band_eV": [0.41, 0.449, 0.422]}}, "run_times": ["HSE06 relaxation and search for lower states of the perfect supercell, in the DFT code (256 atoms): 171 s on one H100.", "HSE06 relaxation and search for lower states, in the DFT code, 3 runs (256 atoms): 172 to 231 s each on one H100.", "HSE06 relaxations and searches for lower states under strain of the perfect supercell, in the DFT code, 3 runs (256 atoms): 313 to 651 s each on one H100.", "HSE06 relaxations and searches for lower states under strain, in the DFT code, 3 runs (256 atoms): 1,209 to 1,295 s each on one H100.", "DD-r²SCAN relaxation and search for lower states of the perfect supercell, in the DFT code (256 atoms): 246 s on one H100.", "DD-r²SCAN relaxation and search for lower states, in the DFT code, 3 runs (256 atoms): 261 to 291 s each on one H100.", "r²SCAN relaxation and search for lower states of the perfect supercell, in the DFT code (256 atoms): 874 s on 32 vCPUs (Intel Xeon).", "r²SCAN relaxation and search for lower states, in the DFT code, 3 runs (256 atoms): 781 to 1,813 s each on 32 vCPUs (AMD EPYC 9755)."]}